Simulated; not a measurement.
{"formula": "Mg2Ni9O13", "space_group": "C2/m", "property": "band gap", "method": {"name": "HSE06, without phonons or spin–orbit coupling", "program": "dft", "known_error": "In our tests HSE06 and r²SCAN disagreed on which magnets are half-metals, as on Co₂MnSi and Co₂FeSi, and we have no test of one spin's gap against measurement."}, "notes": ["HSE06 exaggerates a metal's splitting of the spins, and can make a half-metal of one that really has no such gap, or no moments.", "The calculation keeps the crystal's symmetry, so it could miss a gap that needs orbitals or charges to order, or atoms to pair.", "The remaining notes are on the crystal's structure and ground state.", "r²SCAN+U can choose the wrong magnetic order, or give one to a crystal that really has none."], "caution": "Some of these results are doubtful; see the notes after them.", "values": {"band_gap_eV": 0.0, "gap_of_one_spin_eV": 3.23, "sizes_of_the_largest_moments_within_atomic_spheres_μB": {"Ni": 1.68, "O": 0.11}}, "structure": {"cell": {"a": 9.629, "b": 2.893, "c": 16.07, "beta": 99.33}, "sites": [["Mg", "4i", 0.2795, 0, 0.2688], ["Ni", "2a", 0, 0, 0], ["Ni", "4i", 0.148, 0, 0.5411], ["Ni", "4i", 0.2515, 0, 0.9188], ["Ni", "4i", 0.4405, 0, 0.625], ["Ni", "4i", 0.4961, 0, 0.834], ["O", "2d", 0, 0.5, 0.5], ["O", "4i", 0.0877, 0, 0.648], ["O", "4i", 0.1185, 0, 0.116], ["O", "4i", 0.1293, 0, 0.8114], ["O", "4i", 0.2039, 0, 0.4288], ["O", "4i", 0.3678, 0, 0.7289], ["O", "4i", 0.3688, 0, 0.0376]], "relaxed_in": "r²SCAN+U (U = 2.4 eV on Ni)", "starting_structure": "a calculated one from the Materials Project"}, "ground_state": {"method": "r²SCAN+U", "program": "dft", "energy_above_hull_meV_per_atom": 85, "band_gap_eV": 0.0, "magnetic_order": "ferrimagnetic", "kind_of_order_is_decided_in_this_method": false}, "notes_on_the_results": {"notes": ["It is a half-metal in HSE06: the minority spin has a gap of 3.23 eV, with the Fermi level about 0.7 eV above the gap's lower edge.", "HSE06's state is the lower of two that were found with the d or f orbitals filled differently, by 3 meV per atom.", "In r²SCAN+U it is a half-metal too.", "The remaining notes are on the crystal's structure and ground state.", "The magnetic order is undecided, since the lowest states are too close to rank with confidence.", "The crystal comes out as a metal with its U, which suits insulators: a U favours moments, and an order of charges or orbitals that would open a gap can be missed."]}, "run_times": {"this_property": ["HSE06 single point with band energies, 2 runs (24 atoms, 90 k-points, bands at 13 k-points, spin-polarised): 24 to 26 min each on 16 vCPUs (AMD EPYC).", "PBEsol+U single point, 2 runs (24 atoms, 15 k-points, spin-polarised): 9 to 10 s each on 4 vCPUs (AMD EPYC).", "PBEsol+U search for the lowest filling of the orbitals (24 atoms, 15 k-points, spin-polarised, light settings): 17 s on 4 vCPUs (AMD EPYC).", "Together these used 13 vCPU-hours."]}}